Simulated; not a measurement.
{"formula": "RuO4", "space_group": "P-43n", "property": "Mössbauer parameters", "of": {"nucleus": "99Ru"}, "method": {"name": "r²SCAN+rVV10", "program": "dft", "known_error": "In our tests its isomer shifts missed 11 measured ones by 0.06 mm/s on average, of a range of 1.9."}, "notes": ["The parameters are for atoms at rest. Velocities are for the γ ray of 89.4 keV. The coupling is eQVzz, for the excited level's tabulated quadrupole moment Q of +231 mb (Stone, IAEA, INDC(NDS)-0833, 2021). A site's number counts its element's sites in the structure's order.", "The isomer shift is against Ru metal, from the density at the nucleus by a straight line that is fitted to the measured shifts of 11 sites. Four of those are complex ions, which we calculated in salts of our own choice. We haven't compared this nucleus's calculated couplings with measured ones.", "The line was fitted to shifts from −0.84 to +1.06 mm/s, so one outside that range may be further off.", "The remaining notes are on the crystal's structure and ground state.", "In a crystal of molecules, the gap in r²SCAN+rVV10 was typically 35 to 45% narrower than by G₀W₀ in our tests."], "structure": {"cell": {"a": 8.308}, "sites": [["Ru", "2a", 0, 0, 0], ["Ru", "6c", 0.25, 0.5, 0], ["O", "8e", 0.117, 0.117, 0.117], ["O", "24i", 0.1164, 0.3664, 0.3819]], "relaxed_in": "r²SCAN+rVV10", "starting_structure": "a calculated one from the Materials Project"}, "values": {"sites": {"Ru1": {"isomer_shift_mm_per_s": 1.07, "quadrupole_coupling_mm_per_s": 0}, "Ru2": {"isomer_shift_mm_per_s": 1.07, "quadrupole_coupling_mm_per_s": 0.03, "Vzz_1e21_V_per_m2": 0.42, "asymmetry": 0, "Vzz_axis": "along ⟨100⟩"}}, "mean_isomer_shift_mm_per_s": 1.07}, "ground_state": {"method": "r²SCAN+rVV10", "program": "dft", "energy_above_hull_meV_per_atom": 88, "magnetic_order": "none"}, "notes_on_the_results": {"notes": ["By Löwdin's projections, Ru1's d orbitals hold 5.77 electrons; Ru2's d orbitals hold 5.77 electrons, and dxy + dx²−y² − (dxz + dyz)/2 − dz² is −0.01, with z along the axis of Vzz. These counts move charge from anions to cations, so they compare only between sites with like neighbours, and to about 0.03 electron. A positive imbalance makes Vzz more positive, but uneven p orbitals, which aren't counted, often outweigh it."]}, "run_times": {"this_property": ["r²SCAN+rVV10 single point with electric field gradients (40 atoms, 5×5×5 k-mesh): 9 s on 16 vCPUs (AMD EPYC).", "r²SCAN+rVV10 single point (40 atoms, 5×5×5 k-mesh): 26 s on 16 vCPUs (Intel Xeon).", "Together these used 9.3 vCPU-minutes."]}}